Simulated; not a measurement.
{"formula": "CuCoGeS4", "space_group": "Imma", "property": "dielectric response", "method": {"name": "r²SCAN perturbation theory, at 0 K", "program": "dft", "known_error": "In our tests against measurements, in r²SCAN, electronic permittivities over 5, in transition metals' compounds, were typically 16% too high (12 crystals), and static ones under 20 in those compounds were 13% off (10, mostly measured at room temperature)."}, "notes": ["In our tests on crystals that have gaps under 1.5 eV and no Pb or Bi, the electronic permittivity was up to 40% off.", "Our six compounds of Cu had electronic permittivities 15 to 38% too high.", "The indices and the reflectance, at normal incidence, hold well below the gap and above the vibrations, and the polarisability is by Clausius and Mossotti's relation. A single permittivity is a mean over directions, and the single index and the reflectance follow from the mean electronic permittivity. The principal indices are listed lowest first, and the birefringence is their spread.", "Tensors have x along a and y in the plane of a and b, and a Born tensor is that of the atom at its site's listed position, with a row for each direction of the field. An element's sites are numbered in the structure's order.", "The listed frequencies are harmonic, at Γ and transverse, with each degenerate set given once. Stability away from Γ wasn't calculated.", "The remaining notes are on the crystal's structure and ground state.", "r²SCAN puts Cu's and Ag's filled d levels too high, so such a compound's gap is typically 0.6 to 1.1 eV too narrow, and can close."], "caution": "Some of these results are doubtful; see the notes after them.", "structure": {"cell": {"a": 6.868, "b": 6.904, "c": 9.647}, "sites": [["Cu", "4e", 0, 0.25, 0.6311], ["Co", "4c", 0.25, 0.25, 0.25], ["Ge", "4a", 0, 0, 0], ["S", "8h", 0, 0.0291, 0.2451], ["S", "8i", 0.2424, 0.25, 0.0147]], "relaxed_in": "r²SCAN", "starting_structure": "a calculated one from the Alexandria database"}, "values": {"static_permittivity": 16.1, "electronic_permittivity": 13.1, "ionic_permittivity": 3.0, "refractive_index": 3.62, "principal_refractive_indices": [3.616, 3.624, 3.635], "birefringence": 0.019, "reflectance_below_the_gap": 0.322, "electronic_polarisability_Å3_per_formula_unit": 21.9, "static_permittivity_tensor": [[14.7, 0, 0], [0, 18.5, 0], [0, 0, 15.2]], "electronic_permittivity_tensor": [[13.2, 0, 0], [0, 13.1, 0], [0, 0, 13.1]], "born_charges_e": [{"site": "Cu", "mean": 0.05, "tensor": [[-0.06, 0, 0], [0, 0.1, 0], [0, 0, 0.12]]}, {"site": "Co", "mean": -0.25, "tensor": [[0.59, 0, -0.25], [0, -0.6, 0], [-0.25, 0, -0.74]]}, {"site": "Ge", "mean": 3.7, "tensor": [[3.18, 0, 0], [0, 4.58, 1.59], [0, 1.63, 3.34]]}, {"site": "S1", "mean": -0.57, "tensor": [[-0.97, 0, 0], [0, -0.44, -0.42], [0, -0.5, -0.3]]}, {"site": "S2", "mean": -1.18, "tensor": [[-0.89, 0, -0.08], [0, -1.6, 0], [-0.07, 0, -1.06]]}], "infrared_active_frequencies_cm-1": [113, 125, 129, 139, 149, 195, 221, 236, 241, 273, 291, 324, 325, 332, 333, 338, 374, 376, 381, 417], "permittivity_that_each_adds": [0.85, 0.0, 0.02, 0.01, 0.14, 0.24, 0.54, 0.18, 0.17, 0.28, 0.23, 0.02, 0.04, 0.1, 0.0, 0.05, 0.1, 0.03, 0.01, 0.0], "other_optical_frequencies_cm-1": [107, 117, 122, 123, 206, 238, 263, 264, 265, 286, 288, 301, 307, 314, 327, 355, 361, 361, 417], "highest_polar_longitudinal_frequency_cm-1": 417}, "ground_state": {"method": "r²SCAN", "program": "dft", "energy_above_hull_meV_per_atom": 0, "magnetic_order": "none"}, "notes_on_the_results": {"notes": ["The k-mesh may be coarse for the vibrations. It wasn't refined further, since a small error in their forces would change the static permittivity by under 4%.", "The least direct gap is only 0.51 eV in r²SCAN, whose gaps are usually too narrow, so the electronic permittivity and the figures that grow with it may be too large. In our tests r²SCAN's ε∞ was 7% above measurement in GaAs, but 29% in Cu₂O, whose band edge has d states.", "Of the 3.00 that the ions add to the mean permittivity, 0.85 comes from the vibration at 113 cm⁻¹ (kinetic energy 51% Ge, 33% Cu and 14% S), 0.54 from that at 221 cm⁻¹ (43% Ge, 22% Cu, 20% Co and 15% S) and 0.28 from that at 273 cm⁻¹ (78% S and 19% Ge). The polar vibrations' mean frequency, weighted by what each adds and taken over inverse squares, is 167 cm⁻¹.", "The lowest optical vibration's kinetic energy is 81% Ge and 15% S, and the highest one's 93% S.", "The structure's symmetry forbids piezoelectricity."]}, "run_times": {"this_property": ["r²SCAN DFPT Γ-point phonons, permittivity and Born charges with their ground state (14 atoms, 192 k-points, further k-points of its own for the field's response): 2.3 min on 16 vCPUs (AMD EPYC)."]}}